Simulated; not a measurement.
{"formula": "Mo2N", "space_group": "I4_1/amd", "property": "Bader charges", "method": {"name": "r²SCAN, with Bader's analysis of the density", "program": "our DFT code", "known_error": "In our tests on over 100 crystals, our DFT code's and VASP's mean charges of an element differed by 0.01 e in the median, and by about 0.3 e at most, in perchlorates, where our DFT code's match a calculation with all the electrons."}, "notes": ["A Bader charge is not an oxidation state: in a salt it's usually smaller, and in an alloy it also counts how the atoms share the space.", "Our own script averages the atoms' charges, and gives any maximum of the density on a bond between two like atoms of a non-metal or metalloid to those atoms.", "Electrons between the atoms, as in an electride, count as an atom's unless the density has a maximum there.", "The remaining notes are on the crystal's structure and ground state.", "A real form can lie above another if it is made at high pressure or temperature. DFT can also misrank two forms, as r²SCAN puts rutile above anatase, and hcp Co above bcc."], "caution": "The crystal's structure or ground state is in some doubt; see the notes after the results.", "values": {"mean_charges_e": {"Mo": 0.78, "N": -1.57}, "mean_basin_volumes_Å3": {"Mo": 13.6, "N": 8.6}}, "structure": {"origin_choice": 2, "cell": {"a": 4.256, "c": 7.92}, "sites": [["Mo", "8e", 0, 0.25, 0.1389], ["N", "4a", 0, 0.75, 0.125]], "relaxed_in": "r²SCAN", "starting_structure": "a measured one from the Crystallography Open Database"}, "ground_state": {"method": "r²SCAN", "program": "our DFT code", "energy_above_hull_meV_per_atom": 44, "magnetic_order": "none"}, "notes_on_the_results": {"notes": ["The remaining notes are on the crystal's structure and ground state.", "Another structure of this formula, one built by analogy with a form of Tc₂N, in space group P6_3/mmc, lies 25 meV per atom below the crystal."]}, "run_times": {"this_property": ["Our DFT code, r²SCAN single point with Bader charges (6 atoms, 1,152 k-points): 14 s on 4 vCPUs (Intel Xeon)."]}}